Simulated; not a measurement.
{"series": "MoCl3* → MoCl2* + Cl* on Mo₃Si(110)", "what_changes": "the layer that covers the face", "about": "These values are gathered from the members' own records, and the series may have further members that aren't given here. A pair of members is compared in the methods that have both. The methods disagree on it if two put it in opposite orders, each by more than any stated margin, and it's otherwise too close to tell if one is within that margin. Signs are counted likewise. A percentage is null where the mean size is within the margin. Agreement between methods doesn't show that they're right.", "quantities": [{"quantity": "the top above the reactants, in eV", "methods_and_checks": ["Plane-wave PAW DFT. rev-vdW-DF2 made the structures and vibrations, from starts that learned potentials proposed, and r²SCAN+rVV10, optB88-vdW and RPBE are single points on those structures. optB88-vdW is close kin to rev-vdW-DF2, so their agreement shows little. RPBE has no dispersion, so it binds large fragments too weakly, to the slab and to each other. A star marks what is adsorbed. Energies are electronic, with no zero-point energy unless they say so. PET-MAD ran with D3 dispersion. A covered cell keeps its whole layer, and no barrier to getting through that is counted. Against 15 barriers of small molecules on Ru, Rh, Ir and NiAl, derived from measurements (three are those of functionals that match molecular beams, one of them RPBE), the mean absolute error was 0.41 eV (46% of the mean size) in rev-vdW-DF2, 0.50 (55%) in r²SCAN+rVV10, 0.35 (39%) in optB88-vdW and 0.16 (18%) in RPBE. On average rev-vdW-DF2 put the 7 from the gas 0.56 eV (77%) too low, the 5 splittings on the surface 0.29 eV (31%) too low and the 3 recombinations 0.28 eV (22%) too high. In rev-vdW-DF2, 29 differences between them of over 0.2 eV (0.87 on average) were 58% off, and 86% had the right sign. So rev-vdW-DF2 missed our pass mark (0.2 eV and 25%, with differences under 50% off and 85% right in sign). RPBE met it. Trends between faces are barely tested. No measured case had a halogen, a precursor or a large ligand, or was on Mo or a silicide. That check is of clean faces. Among spectators only two values were checked, water's binding among O on Ru and CO's barrier to burning among O on Rh (with 0.44 of a layer, against the measured 0.5), and the mean absolute error was 0.18 eV (20% of the mean size) in rev-vdW-DF2, 0.33 (37%) in r²SCAN+rVV10, 0.18 (21%) in optB88-vdW and 0.27 (30%) in RPBE. These are too few for a pass."], "members": [{"member": "none", "note": "In DFT a rough band between a minimum of the reactants and one of the products showed no saddle above both, so the top is the highest minimum on it.", "rev-vdW-DF2": 0.2, "r²SCAN+rVV10": 0.22, "optB88-vdW": 0.2, "RPBE": 0.2}, {"member": "Si*, 24 in the cell, or 17.7 a nm²", "note": "Its own record lists doubts.", "rev-vdW-DF2": 0.15, "r²SCAN+rVV10": 0.26, "optB88-vdW": 0.13, "RPBE": 0.05}], "agreement": {"margin": 0.05, "all methods but RPBE": {"on_each_member's_sign": {"agree": 2, "disagree": 0}, "on_each_pair's_order": {"agree": 0, "disagree": 0, "too_close_to_tell": 1}}, "all methods": {"on_each_member's_sign": {"agree": 1, "disagree": 0, "too_close_to_tell": 1}, "on_each_pair's_order": {"agree": 0, "disagree": 0, "too_close_to_tell": 1}}, "r²SCAN+rVV10 against rev-vdW-DF2": {"on_each_member's_sign": {"agree": 2, "disagree": 0}, "on_each_pair's_order": {"agree": 0, "disagree": 0, "too_close_to_tell": 1}, "mean_difference": 0.065, "mean_absolute_difference_as_percent_of_the_mean_size": 37.1, "mean_absolute_difference_in_changes_between_members_as_percent_of_their_mean_size": 180.0}, "optB88-vdW against rev-vdW-DF2": {"on_each_member's_sign": {"agree": 2, "disagree": 0}, "on_each_pair's_order": {"agree": 0, "disagree": 0, "too_close_to_tell": 1}, "mean_difference": -0.01, "mean_absolute_difference_as_percent_of_the_mean_size": 5.7, "mean_absolute_difference_in_changes_between_members_as_percent_of_their_mean_size": 40.0}, "RPBE against rev-vdW-DF2": {"on_each_member's_sign": {"agree": 1, "disagree": 0, "too_close_to_tell": 1}, "on_each_pair's_order": {"agree": 0, "disagree": 0, "too_close_to_tell": 1}, "mean_difference": -0.05, "mean_absolute_difference_as_percent_of_the_mean_size": 28.6, "mean_absolute_difference_in_changes_between_members_as_percent_of_their_mean_size": 200.0}}}]}